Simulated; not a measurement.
{"formula": "Hf2AsP", "space_group": "R3m", "property": "relaxed structure and formation energy", "method": {"name": "r²SCAN", "program": "dft", "known_error": "On compounds other than oxides and halides in our tests, it missed measured formation enthalpies by 0.06 eV per atom and volumes by 1.6% on average. Its competing phases and elements may have used any of our builds. Put on one zero, their energies agreed within 0.13 meV per atom in nine of ten, but about one magnetic run in fifty ended in another state."}, "notes": ["A learned potential took the relaxation's first steps, and DFT finished it. No distortion of lower symmetry was looked for, except any that an order of spins or orbitals brings, so the crystal may be unstable against one.", "The values with spin–orbit coupling rest on a further run, with no atom moved. All the others leave it out.", "The hull is built from a list of measured and predicted phases of these elements, in the same method. Most of those were relaxed by a learned potential and then loosely by DFT, which in a few left the potential's cell as it was.", "In our tests the cohesive energies of 22 transition metals missed by 0.4 eV per atom on average, and a compound carries its elements' errors in proportion.", "The states at the Fermi level are averaged over about 0.1 eV.", "A label such as Hf1 counts that element's sites, in the structure's order."], "caution": "Some of these results are doubtful; see the notes after them.", "structure": {"cell": {"a": 3.678, "c": 19.212}, "sites": [["Hf", "3a", 0, 0, 0], ["Hf", "3a", 0, 0, 0.1832], ["As", "3a", 0, 0, 0.4238], ["P", "3a", 0, 0, 0.5927]], "relaxed_in": "r²SCAN", "before_relaxation": {"source": "a calculated one from the Alexandria database", "space_group": "R3m", "cell": {"a": 3.686, "c": 19.303}, "sites": [["Hf", "3a", 0, 0, 0], ["Hf", "3a", 0, 0, 0.1837], ["As", "3a", 0, 0, 0.4243], ["P", "3a", 0, 0, 0.5927]]}}, "values": {"formation_energy_eV_per_atom": -1.297, "energy_above_hull_meV_per_atom": 55, "cohesive_energy_eV_per_atom": 6.04, "band_gap_eV": 0.0, "states_at_fermi_level_per_eV_per_atom": 0.11, "unenhanced_sommerfeld_coefficient_mJ_per_K2_per_mol_of_atoms": 0.27, "density_g_per_cm3": 10.25, "volume_Å3_per_atom": 18.75, "magnetic_order": "none", "formation_energy_with_spin_orbit_eV_per_atom": -1.297, "band_gap_with_spin_orbit_eV": 0.0, "states_at_fermi_level_with_spin_orbit_per_eV_per_atom": 0.11, "dimensions_of_bonding": 3, "is_polar": true, "nearest_neighbours_Å": {"Hf–P": 2.55, "Hf–As": 2.74}, "neighbours": {"Hf1": "3 P at 2.55 Å, 3 As at 2.74 Å and 10 Hf (1 at 3.52, 3 at 3.58 and 6 at 3.68 Å) [HfP₃As₃ octahedron, angles 84 to 92°]", "Hf2": "3 P at 2.58 Å, 3 As at 2.77 Å and 10 Hf (1 at 3.52, 3 at 3.58 and 6 at 3.68 Å) [HfP₃As₃ trigonal prism]", "As": "6 Hf (3 at 2.74 and 3 at 2.77 Å)", "P": "6 Hf (3 at 2.55 and 3 at 2.58 Å)"}, "lowest_mixture_of_other_formulas": [{"formula": "Hf4As3P", "space_group": "P-3m1", "share_of_atoms": 0.667, "formation_energy_eV_per_atom": -1.251, "structure_is_from": "OQMD"}, {"formula": "HfP", "space_group": "P6_3/mmc", "share_of_atoms": 0.333, "formation_energy_eV_per_atom": -1.437, "structure_is_from": "the Materials Project"}], "energy_above_that_mixture_meV_per_atom": 15}, "notes_on_the_results": {"notes": ["Through its 3 As and 3 P, each Hf shares a face with 1 Hf, edges with 9 Hf, and corners with 9 Hf (Hf–As/P–Hf 135 to 179°).", "The formation energy is relative to hcp Hf, black As (not its usual form) and black P (measured enthalpies usually start from red P or else from white P, which lies higher).", "The crystal lies 55 meV per atom above another structure of this formula, one built by analogy with a form of Hf₂SbP, in space group P6_3/mmc. That structure has a formation energy of −1.352 eV per atom and 18.7 Å³ per atom, and is listed with 8 atoms in its primitive cell. On its own mesh of k-points, that structure's gap is zero in r²SCAN.", "No lower state came from starting with parallel spins.", "It has no gap, as the valence and conduction bands overlap, by at least 0.29 eV.", "With spin–orbit coupling it has no gap, as the valence and conduction bands overlap by at least 0.30 eV. Without it there is none, as they overlap by at least 0.29 eV. The two overlaps come from different k-points, so a change in them needn't all be the coupling's."]}, "run_times": {"relaxation_and_ground_state": ["The learned potential PET-MAD, first guess at the structure, which DFT may not use (4 atoms): 16 s on 4 vCPUs (AMD EPYC).", "r²SCAN single point, 4 runs (4 atoms): from 10 s (500 k-points, light settings) to 16 s (500 k-points, spin-polarised, light settings) on 4 vCPUs (Intel Xeon), summing to 54 s.", "r²SCAN relaxation (4 atoms, 500 k-points, 5 steps): 17 s on 4 vCPUs (Intel Xeon).", "r²SCAN relaxation (4 atoms, 2,916 k-points, 4 steps): 33 s on 16 vCPUs (Intel Xeon).", "r²SCAN single point with band energies, 3 runs (4 atoms, 578 k-points): from 15 s (bands at 44 k-points) to 31 s (bands at 300 k-points) on 4 vCPUs (Intel Xeon), summing to 66 s.", "r²SCAN single point with band energies (4 atoms, 578 k-points, bands at 1,032 k-points): 15 s on 16 vCPUs (AMD EPYC).", "r²SCAN single point with density of states (4 atoms, 2,048 k-points): 34 s on 4 vCPUs (Intel Xeon).", "r²SCAN+SOC single point with density of states (4 atoms, 2,048 k-points): 31 s on 16 vCPUs (Intel Xeon).", "r²SCAN+SOC single point with band energies (4 atoms, 2,048 k-points, bands at 12 k-points): 41 s on 16 vCPUs (Intel Xeon).", "Together these used 44 vCPU-minutes."]}}